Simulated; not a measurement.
{"formula": "ZnBeS2", "space_group": "Cm", "property": "relaxed structure and formation energy", "method": {"name": "r²SCAN", "program": "dft", "known_error": "On compounds other than oxides and halides in our tests, it missed measured formation enthalpies by 0.06 eV per atom and volumes by 1.6% on average. Its competing phases and elements may have used any of our builds. Put on one zero, their energies agreed within 0.13 meV per atom in nine of ten, but about one magnetic run in fifty ended in another state."}, "notes": ["A learned potential took the relaxation's first steps, and DFT finished it. No distortion of lower symmetry was looked for, except any that an order of spins or orbitals brings, so the crystal may be unstable against one.", "The hull is built from a list of measured and predicted phases of these elements, in the same method. Most of those were relaxed by a learned potential and then loosely by DFT, which in a few left the potential's cell as it was.", "A label such as Zn1 counts that element's sites, in the structure's order.", "The formation energy is relative to hcp Zn, hcp Be and orthorhombic S₈.", "The gap in r²SCAN is typically 20 to 30% too narrow, by our tests."], "values": {"formation_energy_eV_per_atom": -1.078, "energy_above_hull_meV_per_atom": 23, "cohesive_energy_eV_per_atom": 3.87, "band_gap_eV": 3.49, "gap_is_direct": false, "least_direct_gap_eV": 3.82, "density_g_per_cm3": 3.41, "volume_Å3_per_atom": 16.85, "magnetic_order": "none", "dimensions_of_bonding": 3, "is_polar": true, "nearest_neighbours_Å": {"Be–S": 2.1, "Zn–S": 2.3}, "neighbours": {"Zn1 and Zn2": "4 S at 2.30 to 2.33 Å [ZnS₄ tetrahedron, angles 103 to 114°]", "Be1 and Be2": "4 S at 2.10 to 2.16 Å [BeS₄ tetrahedron, angles 107 to 114°]", "S1 and S3": "2 Be at 2.12 to 2.15 Å and 2 Zn at 2.31 to 2.32 Å", "S2": "1 Be at 2.10 Å and 3 Zn (2 at 2.30 and 1 at 2.31 Å)", "S4": "3 Be (1 at 2.13 and 2 at 2.16 Å) and 1 Zn at 2.33 Å"}, "shortest_distances_of_other_pairs_Å": {"Be–Be": 3.55, "Zn–Be": 3.57, "Zn–Zn": 3.6}, "lowest_mixture_of_other_formulas": [{"formula": "BeS", "space_group": "F-43m", "share_of_atoms": 0.5, "formation_energy_eV_per_atom": -1.222, "structure_is_from": "the Materials Project"}, {"formula": "ZnS", "space_group": "F-43m", "share_of_atoms": 0.5, "formation_energy_eV_per_atom": -0.982, "structure_is_from": "the Materials Project"}], "energy_above_that_mixture_meV_per_atom": 23}, "structure": {"cell": {"a": 11.983, "b": 3.611, "c": 6.317, "beta": 99.55}, "sites": [["Zn", "2a", 0, 0, 0], ["Zn", "2a", 0.2434, 0, 0.7345], ["Be", "2a", 0.4926, 0, 0.4851], ["Be", "2a", 0.7488, 0, 0.2483], ["S", "2a", 0.1962, 0, 0.0763], ["S", "2a", 0.4392, 0, 0.7849], ["S", "2a", 0.6717, 0, 0.5272], ["S", "2a", 0.9284, 0, 0.3209]], "relaxed_in": "r²SCAN", "before_relaxation": {"source": "a calculated one from the Alexandria database", "space_group": "Cm", "cell": {"a": 12.046, "b": 3.628, "c": 6.358, "beta": 99.5}, "sites": [["Zn", "2a", 0, 0, 0], ["Zn", "2a", 0.2428, 0, 0.7334], ["Be", "2a", 0.492, 0, 0.4837], ["Be", "2a", 0.7486, 0, 0.2483], ["S", "2a", 0.197, 0, 0.0777], ["S", "2a", 0.4393, 0, 0.7825], ["S", "2a", 0.6704, 0, 0.5242], ["S", "2a", 0.9277, 0, 0.3216]]}}, "notes_on_the_results": {"notes": ["Through its 4 S, each Zn shares corners with 5 Zn (Zn–S–Zn 102 to 107°) and 7 Be. Through its 4 S, each Be shares corners with 7 Zn and 5 Be (Be–S–Be 112 to 118°).", "Another structure of this formula, one from the Materials Project in space group R3m, lies 27 meV per atom above the crystal.", "No moments survive from a start with parallel spins.", "The band gap is indirect, from Γ to the zone-boundary point k = (0.5, 0.5, −0.5). The least direct gap lies at a point near k = (0.89, 0, −0.11). Here k is in the reciprocal axes of the conventional cell."]}, "run_times": {"relaxation_and_ground_state": ["The learned potential PET-MAD, first guess at the structure, which DFT may not use (8 atoms): 11 s on 4 vCPUs (AMD EPYC).", "r²SCAN single point, 2 runs (8 atoms): 12 s (80 k-points, spin-polarised) and 16 s (288 k-points) on 4 vCPUs (AMD EPYC).", "r²SCAN relaxation (8 atoms, 80 k-points, 4 steps): 11 s on 4 vCPUs (AMD EPYC).", "r²SCAN single point with band energies, 2 runs (8 atoms, 80 k-points): 11 s (bands at 23 k-points) and 14 s (bands at 141 k-points) on 4 vCPUs (AMD EPYC).", "Together these used 5.0 vCPU-minutes."]}}